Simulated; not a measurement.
{"formula": "GdNiAl4", "space_group": "Cmcm", "property": "phonon-limited electrical resistivity", "method": {"name": "Harmonic phonons and their coupling to each spin's electrons by linear response in PBEsol, without spin–orbit coupling, and then the Boltzmann equation with the spins held in the ground state's order, whose result our own script scales to the converged plasma energies", "program": "dft", "known_error": "It leaves out magnons and disorder of the spins, and in our tests it gave 0.24 to 0.79 times the measured resistivities of seven magnets that are ordered at 300 K, and Fe's current a polarisation of 21%, against 77% measured in a film (arXiv:2412.20531), but no crystal in those tests has f electrons among its bands."}, "notes": ["The mesh of phonons stands for a supercell 12 Å wide.", "The resistivity that is given without an axis is the inverse of the conductivity's mean over directions, any mean free path is a mean too, and each plasma energy a root mean square.", "Magnons and disorder of the spins are left out. They add to the resistivity and mix the two spins' currents, the more so the nearer the ordering temperature is, which isn't calculated here. PBEsol treats the f electrons of Gd as ordinary band electrons, which is wrong where they are nearly localised.", "A magnet's phonons are interpolated plainly, with no correction from the mesh for the Fermi surface, which can put λ a fifth or more off.", "These numbers are for spins that are held in order, which can itself make directions differ. If the real crystal orders only below 300 K, or not at all, then at 300 K its current isn't polarised, and any disordered moments may scatter more than the phonons do.", "It's in PBEsol since we don't run r²SCAN's linear response on magnets.", "The remaining notes are on the crystal's structure and ground state.", "r²SCAN can choose the wrong magnetic order in a metal."], "caution": "Some of these results are doubtful; see the notes after them.", "structure": {"cell": {"a": 4.06, "b": 15.464, "c": 6.569}, "sites": [["Gd", "4c", 0, 0.3837, 0.25], ["Ni", "4c", 0, 0.7259, 0.25], ["Al", "4a", 0, 0, 0], ["Al", "4c", 0, 0.5779, 0.25], ["Al", "8f", 0, 0.1903, 0.053]], "relaxed_in": "r²SCAN", "starting_structure": "a calculated one from the Materials Project"}, "values": {"resistivity_300K_microohm_cm": 21, "resistivity_by_axis_300K_microohm_cm": {"a": 14, "b": 46, "c": 21}, "current_weighted_mean_free_path_300K_nm": 9.4, "size_of_the_currents_spin_polarisation_percent": 0, "carriers_by_spin": {"each": {"plasma_energy_eV": 2.7, "states_at_fermi_level_per_eV_per_atom": 0.2, "electron_phonon_coupling_lambda": 0.28, "transport_electron_phonon_coupling": 0.28}}}, "measured": ["The measured Néel temperature of its Gd atoms is 24.7 K, by magnetisation and specific heat (Stewart et al., Journal of Magnetism and Magnetic Materials, 2005)."], "ground_state": {"method": "r²SCAN", "program": "dft", "energy_above_hull_meV_per_atom": 0, "magnetic_order": "antiferromagnetic"}, "notes_on_the_results": {"notes": ["The values aren't for the structure given, but for the one to which it relaxes again in PBEsol, where its volume is 1.3% smaller. The moments within its atoms' spheres are 2% below the ground state's.", "The two spins conduct alike along every direction, so the current isn't polarised.", "Any mean free path isn't scaled to the converged plasma energies, and its convergence wasn't checked. With an eighth of the points on the mesh for the Fermi surface, the resistivity differs by up to 6%. For any spin that carries much of the current, the full mesh's density of states is within 3% of the converged one. The phonons' own mesh wasn't refined. At q = (0, 0.5, 0), q = (0, 0.5, 0.5), q = (0.5, 0, 0), q = (0.5, 0, 0.5), q = (0.5, 0.5, 0) and q = (0.5, 0.5, 0.5) in the reciprocal axes of the cell that is given, where a distortion would double the magnetic cell, the phonons are merely interpolated, so an instability there could be missed."]}, "run_times": {"this_property": ["PBEsol single point (24 atoms, 24 k-points, spin-polarised): 18 s on 4 vCPUs (Intel Xeon).", "PBEsol single point (24 atoms, 240 k-points, spin-polarised): 11 s on 16 vCPUs (AMD EPYC).", "PBEsol relaxation (24 atoms, 100 k-points, spin-polarised, 5 steps): 23 s on 16 vCPUs (Intel Xeon).", "PBEsol DFPT electron–phonon coupling with its ground state and Boltzmann resistivity (24 atoms, 162 k-points, 6-point q-mesh, 3,072-point fine k- and q-mesh, spin-polarised): 7.5 h on 60 vCPUs (Intel Xeon).", "Together these used 448 vCPU-hours."]}}